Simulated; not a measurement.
{"formula": "Tl2CaSnO6", "space_group": "R3", "property": "Bader charges", "method": {"name": "r²SCAN, with Bader's analysis of the density", "program": "our DFT code", "known_error": "In our tests on over 100 crystals, our DFT code's and VASP's mean charges of an element differed by 0.01 e in the median, and by about 0.3 e at most, in perchlorates, where our DFT code's match a calculation with all the electrons."}, "notes": ["A Bader charge is not an oxidation state: in a salt it's usually smaller, and in an alloy it also counts how the atoms share the space.", "Our own script averages the atoms' charges, and gives any maximum of the density on a bond between two like atoms of a non-metal or metalloid to those atoms.", "The values leave out spin–orbit coupling.", "The remaining notes are on the crystal's structure and ground state.", "The gap of an oxide of Zn, Cd, In or tetravalent Sn in r²SCAN is often half the real one."], "structure": {"cell": {"a": 5.665, "c": 14.91}, "sites": [["Tl", "3a", 0, 0, 0], ["Tl", "3a", 0, 0, 0.4964], ["Ca", "3a", 0, 0, 0.2195], ["Sn", "3a", 0, 0, 0.7118], ["O", "9b", 0.0358, 0.3355, 0.7791], ["O", "9b", 0.0542, 0.6687, 0.2866]], "relaxed_in": "r²SCAN", "starting_structure": "a calculated one from the Alexandria database"}, "values": {"mean_charges_e": {"Tl": 1.57, "Ca": 1.61, "Sn": 2.54, "O": -1.21}, "mean_basin_volumes_Å3": {"Tl": 16.8, "Ca": 11.5, "Sn": 10.2, "O": 13.8}}, "ground_state": {"method": "r²SCAN", "program": "our DFT code", "energy_above_hull_meV_per_atom": 26, "magnetic_order": "none"}, "run_times": {"this_property": ["Our DFT code, r²SCAN single point with Bader charges (10 atoms, 320 k-points): 19 s on 4 vCPUs (Intel Xeon)."]}}